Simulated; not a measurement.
{"formula": "BN", "space_group": "F-43m", "property": "a dopant's or impurity's charge states, levels and formation energy", "of": {"defect": "Sn on B's site"}, "series": ["Guests on B's site in BN (F-43m)", "Sn on B's site in different crystals"], "results": {"r²SCAN": {"method": {"name": "r²SCAN supercell at one k-point, searched from several starting structures in PBEsol, corrected for its size, and set against HSE06's band edges, with the energies of the states that are stable or nearly so from a larger supercell of 280 atoms", "program": "VASP 6.6.1 for the supercells and the alignment of the band edges, and our DFT code for the host's permittivities, gap in HSE06 and competing phases, with our own scripts for the search, the relaxations and the size correction", "known_error": "As it's run here, 16 levels of single donors were 0.12 eV from measured ones on average, or 39% of their mean depth. It gave no value for 4 more, which may be the harder ones. The tests of the method as it's run here weren't blind: the calculation, and our rules for which values count, were refined after results on those cases had been seen, though nothing was fitted to them. With earlier builds and no larger supercell, a blind test missed our pass mark on 20 donors, whose depths were 0.15 eV from measured ones on average (75% of the mean depth). Formation energies were checked only for 8 interstitial 3d metals in Si, and were 0.43 eV (16%) from measured ones on average, and mostly too low.", "formation_energies": "They are VASP's, all lowered by 0.20 eV, which is our DFT code's difference from it on single points at a charge of +1, each with its own elements. That is because VASP's PAW files here are lighter."}, "values": {"host_band_gap_in_HSE06_eV": 5.79, "stable_charges": [1, 0], "further_charges_may_be_stable": true, "transition_levels": [{"charges": "+1/0", "above_valence_band_eV": null, "below_conduction_band_eV": null}], "formation_energy_with_fermi_level_at_valence_band_top_eV": {"+1": 6.44, "0": null}, "formation_energy_with_fermi_level_in_mid_gap_eV": 9.34, "growth_for_these_energies": {"favours_the_defect": "most", "chemical_potentials_from_elements_at_0_K_eV": {"Sn": 0.0, "B": -1.6}, "in_equilibrium_with": ["N₂ gas at 1000 K and 1 bar", "elemental Sn"]}, "unpaired_electrons": {"+1": 0, "0": 1}}, "bader_charges": {"method": "Bader's partition of r²SCAN's density in our DFT code, on VASP's structures and spins, in units of e. They are usually much smaller than formal charges.", "by_the_cell's_charge": {"+1": {"guest": 2.23, "atom_that_it_replaces": 2.26, "nearest_neighbours": [{"element": "N", "count": 4, "mean_charge": -2.1, "in_the_perfect_crystal": -2.26}]}}}, "second_code": {"method": "Our DFT code repeated the stable states in r²SCAN as single points on VASP's structures and spins, with its own PAW files and its own energies of the elements. It then searched each for a lower electronic state, with the spin free and the atoms held. The structures, the band edges, any change in a larger supercell and any hydrogen-like estimate are taken from the first calculation, so those aren't checked. For a localised carrier only the closed shell at its structure was repeated, since its energy is taken from that.", "formation_energy_from_the_elements_in_mid_gap": {"VASP_eV": 11.14, "dft_eV": 10.94, "difference_as_percent": -1.8}, "search_by_charge": {"+1": "It found no state more than 0.05 eV lower."}}}, "HSE06": {"method": {"name": "HSE06 supercell at one k-point, with the atoms relaxed from where r²SCAN left them after a search in PBEsol, and corrected for its size, with r²SCAN's changes of energy in a larger supercell of 280 atoms", "program": "Our DFT code, after the semilocal runs in VASP 6.6.1, with our own scripts for the search, the relaxations and the size correction", "known_error": "As it's run here, 19 levels of single donors were 0.10 eV from measured ones on average, or 32% of their mean depth. It gave no value for 1 more, which may be the harder ones. The tests of the method as it's run here weren't blind: the calculation, and our rules for which values count, were refined after results on those cases had been seen, though nothing was fitted to them. With an earlier build of VASP, no larger supercell and the atoms held, a blind test missed our pass mark on 20 donors, whose depths were 0.13 eV from measured ones on average (59% of the mean depth)."}, "values": {"host_band_gap_eV": 5.79, "stable_charges": [1, 0], "further_charges_may_be_stable": true, "transition_levels": [{"charges": "+1/0", "above_valence_band_eV": null, "below_conduction_band_eV": null}]}}, "DD-RSH-CAM": {"method": {"name": "DD-RSH-CAM supercell at one k-point, with the atoms relaxed from where r²SCAN left them after a search in PBEsol, and corrected for its size, with r²SCAN's changes of energy in a larger supercell of 280 atoms", "program": "Our DFT code, after the semilocal runs in VASP 6.6.1, with our own scripts for the search, the relaxations and the size correction", "known_error": "As it's run here, 20 levels of single donors were 0.15 eV from measured ones on average, or 50% of their mean depth, and mostly too deep. The tests of the method as it's run here weren't blind: the calculation, and our rules for which values count, were refined after results on those cases had been seen, though nothing was fitted to them. With an earlier build of VASP, no larger supercell and the atoms held, a blind test missed our pass mark on 17 donors, whose depths were 0.19 eV from measured ones on average (79% of the mean depth)."}, "values": {"host_band_gap_eV": 6.54, "stable_charges": [1, 0], "further_charges_may_be_stable": true, "transition_levels": [{"charges": "+1/0", "above_valence_band_eV": 6.35, "below_conduction_band_eV": 0.19}], "capture_of_a_carrier": {"charge_before": 0, "captures": "hole", "zero_phonon_line_eV": 6.35, "relaxation_energy_eV": 0.64, "mean_phonon_energy_meV": 117, "huang_rhys_factor": 5.5, "classical_barrier_to_nonradiative_capture_eV": 12.65, "emission_peak_if_radiative_eV": 5.7, "emission_width_at_300_K_eV": 0.65}}}}, "agreement": "The functionals r²SCAN, HSE06 and DD-RSH-CAM agree that this defect can turn positive (a donor level), and that it is stable at a charge of +1 and 0. A level counts here however deep it is, and needn't dope the crystal. Further charges may be stable in each. No level has a value in two of them. Levels that aren't settled in r²SCAN and HSE06 are left out of this comparison, and may differ more. These results aren't independent: the hybrids start from r²SCAN's structures and spins, or from each other's, and try no other charge, and r²SCAN takes HSE06's band edges.", "formation_energy_from_the_elements_in_mid_gap": {"about": "The guest comes from its element at 0 K, and any atom that it replaces returns to its own, so no compound limits their chemical potentials. The Fermi level is in the middle of HSE06's gap, and each method has its own lowest charge there. The elements have r²SCAN's structures and magnetic orders in each method, but for weak moments and moves worth under 0.05 eV, and any change that r²SCAN found in a larger supercell is added in each. Unless it's noted otherwise, the r²SCAN and rev-vdW-DF2 values are VASP's, shifted by our DFT code's difference from it on single points in r²SCAN. The HSE06 value comes from the same code and supercells as its levels, with no dispersion forces. The rev-vdW-DF2 value comes from single points in VASP on r²SCAN's structures and spins, at each charge within 0.5 eV of the lowest in r²SCAN. HSE06's and rev-vdW-DF2's formation energies haven't been checked against measurements. The shift of VASP's values is 0.20 eV downwards.", "r²SCAN": {"program": "VASP, shifted towards our DFT code", "charge": 1, "energy_eV": 10.94}, "HSE06": {"program": "our DFT code", "charge": 1, "energy_eV": 10.86, "by_charge_with_fermi_level_at_valence_band_top_eV": {"+1": 7.96}}, "rev-vdW-DF2": {"program": "VASP, shifted towards our DFT code", "charge": 1, "energy_eV": 10.95}, "agreement": {"on_the_sign": "they agree", "spread_eV": 0.09, "spread_as_percent_of_the_mean_size": 1}}, "explaining_quantities": {"about": "These are for the first supercell, and the charges that came out stable, except those whose energy is only an estimate. Each functional relaxes from the last one's structure, and stops once it's predicted to gain under 8 meV more (16 in r²SCAN, after its first step), so distances may be a few hundredths of an Å off its own minimum, or still the last one's. One k-point can split bonds that should be equal, by as much as 6% for a soft centre in a narrow gap, and so a splitting of that size doesn't show a real distortion. A guest's move off its site may be false too. Orbitals are Kohn–Sham ones at the supercell's one k-point, which misses the band edges, and count from that functional's own valence-band top with no correction for the cell's charge, so they aren't transition levels. The nearest atoms needn't all be bonded.", "host_band_edges_on_r²SCAN's_structure_with_the_mean_potentials_aligned": {"r²SCAN": {"valence_band_top_eV": 0.0, "conduction_band_bottom_eV": 4.98}, "HSE06": {"valence_band_top_eV": -0.7, "conduction_band_bottom_eV": 5.09}}, "host_static_permittivity_in_r²SCAN_principal_values": [6.9, 6.9, 6.9], "r²SCAN": {"moments_and_shares": "within VASP's atomic spheres", "nearest_atoms_of_the_replaced_atom_Å": {"N": [1.56, 1.56, 1.56, 1.56]}, "by_charge": {"+1": {"nearest_atoms_Å": {"N": [1.88, 1.88, 1.88, 1.88]}, "guest_off_its_site_Å": 0.01, "largest_move_of_a_host_atom_Å": 0.32, "the_cell's_moment_μB": 0, "highest_filled_orbital": {"eV": -0.2, "percent_on_the_guest": 1}, "lowest_empty_orbital": {"eV": 5.53, "percent_on_the_guest": 8}}, "0": {"is_settled": false, "nearest_atoms_Å": {"N": [1.9, 1.9, 1.9, 1.93]}, "guest_off_its_site_Å": 0.13, "largest_move_of_a_host_atom_Å": 0.38, "percent_of_the_trapped_carrier_on_the_guest": 32}}}, "HSE06": {"moments_and_shares": "Hirshfeld's and Voronoi's, in our DFT code", "nearest_atoms_of_the_replaced_atom_Å": {"N": [1.56, 1.56, 1.56, 1.56]}, "by_charge": {"+1": {"no_atom_moved_in_this_functional": true, "nearest_atoms_Å": {"N": [1.88, 1.88, 1.88, 1.88]}, "guest_off_its_site_Å": 0.01, "largest_move_of_a_host_atom_Å": 0.32, "the_cell's_moment_μB": 0, "highest_filled_orbital": {"eV": -0.22, "percent_on_the_guest": 0}, "lowest_empty_orbital": {"eV": 6.36, "percent_on_the_guest": 3}}}}, "DD-RSH-CAM": {"moments_and_shares": "Hirshfeld's and Voronoi's, in our DFT code", "nearest_atoms_of_the_replaced_atom_Å": {"N": [1.56, 1.56, 1.56, 1.56]}, "by_charge": {"+1": {"no_atom_moved_in_this_functional": true, "nearest_atoms_Å": {"N": [1.88, 1.88, 1.88, 1.88]}, "guest_off_its_site_Å": 0.01, "largest_move_of_a_host_atom_Å": 0.32, "the_cell's_moment_μB": 0, "highest_filled_orbital": {"eV": -0.24, "percent_on_the_guest": 0}, "lowest_empty_orbital": {"eV": 7.14, "percent_on_the_guest": 3}}, "0": {"nearest_atoms_Å": {"N": [1.88, 1.89, 1.89, 1.92]}, "guest_off_its_site_Å": 0.11, "largest_move_of_a_host_atom_Å": 0.36, "the_cell's_moment_μB": 1, "moment_on_the_guest_μB": 0.17, "highest_filled_orbital": {"eV": 5.76, "percent_on_the_guest": 15}, "lowest_empty_orbital": {"eV": 7.21, "percent_on_the_guest": 3}}}}}, "structure": {"host": {"relaxed_in": "r²SCAN", "relaxed_by": "our DFT code", "cell": {"a": 3.61}, "sites": [["B", "4a", 0, 0, 0], ["N", "4c", 0.25, 0.25, 0.25]], "starting_structure": "a measured one from the Crystallography Open Database"}, "defect_in_r²SCAN": {"supercell_vectors_Å": [[-7.219, 0.0, 7.219], [0.0, 7.219, 7.219], [-7.219, 7.219, 0.0]], "the_16_nearest_atoms_from_the_guest_by_charge_Å": {"+1": [["N", 1.08, 1.08, 1.09], ["N", 1.09, -1.09, -1.08], ["N", -1.09, 1.09, -1.08], ["N", -1.08, -1.08, 1.09], ["B", 0.02, -1.87, -1.86], ["B", 1.87, -0.02, -1.86], ["B", -0.02, 1.87, -1.86], ["B", -1.87, 0.02, -1.86], ["B", 1.87, 1.87, 0.03], ["B", 1.87, -1.87, -0.01], ["B", -1.87, -1.87, 0.03], ["B", -1.87, 1.87, -0.01], ["B", 0.02, 1.87, 1.87], ["B", 1.87, 0.02, 1.87], ["B", -1.87, -0.02, 1.87], ["B", -0.02, -1.87, 1.87]], "0, not settled": [["N", 1.24, 1.02, 1.02], ["N", -1.02, -1.24, 1.02], ["N", -1.02, 1.02, -1.24], ["N", 1.11, -1.12, -1.11], ["B", -1.77, 1.77, -0.09], ["B", 0.09, 1.77, 1.77], ["B", -1.77, -0.1, 1.77], ["B", 1.96, -0.05, 1.79], ["B", 0.05, 1.79, -1.96], ["B", 1.96, 1.79, -0.05], ["B", 0.05, -1.96, 1.79], ["B", -1.79, -0.05, -1.96], ["B", -1.79, -1.96, -0.05], ["B", 1.92, -0.09, -1.92], ["B", 1.92, -1.92, -0.09], ["B", 0.09, -1.92, -1.92]]}}}, "notes": {"on all the methods": ["Charges from +1 to −1 were calculated, in a supercell of 128 atoms whose images lie 10.2 Å apart. There, at one mean-value k-point, away from Γ, VASP relaxed 13 defect structures with PBEsol, and then, with r²SCAN, the best at each charge that the defect held. A relaxation stops, often at its first step in the second functional, once it is predicted to gain under 4 meV more in the first or 8 meV in the second (16 after its first step), and that gain is counted. One that runs out of steps may have up to 50 meV left. The size correction (after Kumagai and Oba) uses a static permittivity of 6.9. Of the structures in PBEsol, 4 began from random distortions, at a charge of +1. Where PBEsol left other forms near the best there, the lowest few were relaxed in r²SCAN too. That stage found no clearly lower state that is counted.", "Only the nearest neighbours are listed, so longer bonds may be left out.", "Every value leaves out spin–orbit coupling, which in r²SCAN hardly changes the host's gap.", "The host was relaxed with its symmetry kept. On a coarser k-mesh that both codes took, VASP's gap with the supercell's PAW files differs from our DFT code's in HSE06 by −0.008 eV (−0.1%), and in DD-RSH-CAM by −0.005 eV (−0.1%).", "DD-RSH-CAM's share of exact exchange comes from the electronic permittivity in r²SCAN, and wasn't made self-consistent. Fitted to the screening in the random-phase approximation on r²SCAN's bands, its inverse range is 1.65 Å⁻¹.", "The search can still miss a lower structure. In 91 settled defects of a random sample, twelve further random starting structures at each charge that they held lowered the least energy at some Fermi level by over 0.1 eV in 11, in r²SCAN's first supercell. The median of those falls was 0.4 eV (17% of the gap), and the largest 1.9 eV. Counting unstable charges too, 27 of 424 states fell by over 0.1 eV. This record's values include no such further random structures.", "To scale any error here, 0.1 eV is 1.7% of this crystal's gap in HSE06. The tests and other runs of ours that the methods' notes cite mostly used earlier builds of the programs."], "on r²SCAN": ["Aligned by the mean electrostatic potential, HSE06's valence-band top lies 0.70 eV below r²SCAN's, and its conduction-band bottom 0.11 eV above r²SCAN's, whose gap is 4.98 eV with the supercell's settings. Unless it is said below, a deep level stays put while those edges move, so its depth changes by that edge's shift.", "With r²SCAN, VASP also relaxed the states that are stable or nearly so in a larger supercell, of 280 atoms whose images lie 13.0 Å apart, and corrected them likewise. That changed their energies by −0.31 eV at +1 and −0.39 eV at 0 with the electron trapped. The results include those changes, while the structures and the relaxation that follows a capture are the first cell's. Any other charge takes the change of the nearest one that was repeated without a trapped carrier. Counting from the valence-band top, the first cell alone gave (+1/0) at 5.54 eV. Not all of that is settled. A still larger cell might move the formation energy by up to as much again, either way.", "It isn't known whether the defect can turn negative.", "At a charge of +1, it has 4 N at 1.88 Å, where B had 4 N at 1.56 Å. At a charge of 0 the defect has the localised electron. 32% of its orbital is on one Sn, with 33% in all on three N nearby. The Sn's 4 bonds to N, of 1.88 Å, lengthen by between 0.02 and 0.05 Å.", "The following capture's numbers are only for information, and aren't settled, since the energy of one of its two charges isn't. At a charge of 0 the defect can capture a hole from the valence-band top, which frees 5.45 eV. The atoms then move, by 1.6 amu^½ Å in mass-weighted distance, and give 0.76 eV to phonons, so the emission peaks at 4.70 eV. Of that relaxation, 0.17 eV is the correction for the cell's size, mostly for the ions' polarisation beyond it. The motion and its forces are only those within the cell. By the forces that set off that motion, the phonons' mean energy is 116 meV, and so the Huang–Rhys factor is 6.5. That makes the band 0.70 eV wide at half its height in the cold, and 0.71 eV at 300 K. The two states' parabolas cross 7.3 eV up, which is the classical barrier to capture without light. Any error in HSE06's gap passes into these energies.", "At a charge of 0 the electron is loosely trapped. In our tests such ones came out up to 1.1 eV deeper than in HSE06, so that charge's energy and levels aren't settled.", "These numbers aren't settled, and are only for information. With the Fermi level at the valence-band top, the formation energy came out at 11.90 eV at a charge of 0. A localised carrier's energy is from an orbital of the distorted cell without it, and moves with its band edge from r²SCAN to HSE06. Counted from the valence-band top, the runs put the level (+1/0) at 5.46 eV.", "With the Fermi level at the valence-band top, the formation energy is 18.81 eV at a charge of −1. By these runs that charge is never stable, and in a larger cell the defect may not keep it.", "N₂ is taken as no richer than at 1000 K and 1 bar, and all else is at 0 K.", "The supercell's shape and volume were held, and the strain around this Sn reaches its images, so the formation energies may be too high or too low.", "HSE06 often makes so wide a gap too narrow, by a few tenths of an eV or, in the widest, by over 2 eV, so levels may lie further from one edge or both than is given, and one just inside the true gap may be missed. The edges' error also passes into the formation energies of charged states, and of those with a shallow or localised carrier.", "The chemical potentials rest on energies at 0 K in r²SCAN, by our DFT code, of the elements, the host and any competing phases, each relaxed within its symmetry and searched for lower magnetic states in small cells. Those phases were picked from lists of known and predicted crystals by earlier calculations and learned potentials' estimates, so one may have been missed. Unmeasured cells that seem to be only the host with a little of the guest weren't counted."], "on HSE06": ["Our DFT code then relaxed the perfect cell and four of the defect's structures in HSE06, on the same lattice. The perfect cell's atoms hardly moved. The valence-band top is the perfect cell's highest level, moved by HSE06's step from its k-point to the true top, and the gap of 5.8 eV is HSE06's by our DFT code.", "At each structure's end our DFT code searched for a lower electronic state, with the net spin free. The atoms were held in that search, so it can miss a state that is lower only once they have moved. For the states that count it found none more than 0.03 eV lower.", "With r²SCAN, VASP also relaxed the states that are stable or nearly so in a larger supercell, of 280 atoms whose images lie 13.0 Å apart, and corrected them likewise. That changed their energies by −0.31 eV at +1 and −0.39 eV at 0. HSE06 wasn't run in that cell, and its energies at those charges are given the same changes. Any other charge takes the change of the nearest one that was repeated without a trapped carrier. Where its own electron is spread and not trapped, that state takes the change of the one without it.", "As the Fermi level rises through the gap, the defect's charge goes from +1 to 0. (+1/0) isn't settled: at a charge of 0, the study in r²SCAN, with self-interaction taken out, traps its electron, and the hybrid binds it less than that study does, and by under 0.6 eV if at all, starting from a structure from that study. It isn't known whether the defect can turn negative.", "Counting from the valence-band top, the study from r²SCAN's energies, in the same gap, has (+1/0) at 5.45 eV. That study's energy at a charge of 0 isn't plain r²SCAN's, whose self-interaction tends to spread a carrier. The trapped electron's energy is taken from its orbital, as calculated in the same structure without that carrier. Not all of that study's levels are settled.", "At a charge of +1, it has 4 N at 1.88 Å, where B had 4 N at 1.56 Å.", "The defect's own relaxation in HSE06 gained 0.00 eV at +1 and 0.01 eV at −1. With self-interaction taken out, the study in r²SCAN traps an electron 0.34 eV from the conduction-band bottom, at a charge of 0. Methods can differ by half an eV or more on such a carrier, even on one structure.", "These further numbers aren't settled. A state at a charge of 0 isn't counted, since a carrier is bound less than in r²SCAN with its self-interaction taken out. If it is counted, then by HSE06's own states, at +1, 0 and −1, (+1/0) lies 0.04 eV inside the conduction band.", "No starting structure put a second electron into the first one's distortion, so a state with two may lie lower than any here, which would deepen its level or add one.", "HSE06 often makes so wide a gap too narrow, by a few tenths of an eV or, in the widest, by over 2 eV, so levels may lie further from one edge or both than is given, and one just inside the true gap may be missed."], "on DD-RSH-CAM": ["Our DFT code then relaxed the perfect cell and four of the defect's structures in DD-RSH-CAM, on the same lattice. The perfect cell's atoms hardly moved. The valence-band top is the perfect cell's highest level, moved by DD-RSH-CAM's step from its k-point to the true top, and the gap of 6.5 eV is DD-RSH-CAM's by our DFT code. DD-RSH-CAM's share of exact exchange falls from 100% at short range to 22% at long range, which is the inverse of the crystal's electronic permittivity, and is half way between at 0.3 Å.", "At each structure's end our DFT code searched for a lower electronic state, with the net spin free. The atoms were held in that search, so it can miss a state that is lower only once they have moved. For the states that count it found none more than 0.03 eV lower.", "With r²SCAN, VASP also relaxed the states that are stable or nearly so in a larger supercell, of 280 atoms whose images lie 13.0 Å apart, and corrected them likewise. That changed their energies by −0.31 eV at +1 and −0.39 eV at 0. DD-RSH-CAM wasn't run in that cell, and its energies at those charges are given the same changes. Any other charge takes the change of the nearest one that was repeated without a trapped carrier. Where its own electron is spread and not trapped, that state takes the change of the one without it.", "As the Fermi level rises through the gap, the defect's charge goes from +1 to 0. (+1/0) lies 6.35 eV above the valence-band top and 0.19 eV below the conduction-band bottom. No negative state was found to be stable in the gap (but no starting structure put a second electron into the first one's distortion).", "Counting from the valence-band top, the study from r²SCAN's energies, in HSE06's gap of 5.8 eV, has (+1/0) at 5.45 eV. That puts (+1/0) 0.34 eV below HSE06's conduction-band bottom. That study's energy at a charge of 0 isn't plain r²SCAN's, whose self-interaction tends to spread a carrier. The trapped electron's energy is taken from its orbital, as calculated in the same structure without that carrier. Not all of that study's levels are settled.", "At a charge of +1, it has 4 N at 1.88 Å, where B had 4 N at 1.56 Å. At a charge of 0, with one unpaired electron, it has 4 N at 1.88 to 1.92 Å, where B had 4 N at 1.56 Å.", "The defect's own relaxation in DD-RSH-CAM gained 0.00 eV at +1, 0.01 eV at 0 and 0.01 eV at −1. With self-interaction taken out, the study in r²SCAN traps an electron 0.34 eV from the conduction-band bottom, at a charge of 0. Methods can differ by half an eV or more on such a carrier, even on one structure.", "At a charge of 0 the defect can capture a hole from the valence-band top, which frees 6.35 eV. The atoms then move, by 1.4 amu^½ Å in mass-weighted distance, and give 0.64 eV to phonons, so the emission peaks at 5.70 eV. Of that relaxation, 0.16 eV is the correction for the cell's size, mostly for the ions' polarisation beyond it. The motion and its forces are only those within the cell. By the forces that set off that motion, the phonons' mean energy is 117 meV, and so the Huang–Rhys factor is 5.5. That makes the band 0.65 eV wide at half its height in the cold, and 0.65 eV at 300 K. The two states' parabolas cross 12.6 eV up, which is the classical barrier to capture without light. Any error in DD-RSH-CAM's gap passes into these energies. Stiff modes rule the phonons' mean energy, so the Huang–Rhys factor is a lower bound. This hybrid's light, as it's calculated here, wasn't checked against measurement."]}, "run_times": ["HSE06 single point, with a search for lower states, in our DFT code (128 atoms): 215 s on 8 vCPUs (AMD EPYC).", "HSE06 relaxation, with a search for lower states, in our DFT code, 5 runs (128 atoms): 81 to 1,136 s each on 8 vCPUs (AMD EPYC, Intel Xeon).", "HSE06 band edges of the host in our DFT code (2 atoms): 5 s on 16 vCPUs (AMD EPYC).", "DD-RSH-CAM single point, with a search for lower states, in our DFT code, 2 runs (128 atoms): 209 to 271 s each on 8 vCPUs (AMD EPYC, Intel Xeon).", "DD-RSH-CAM relaxation, with a search for lower states, in our DFT code, 5 runs (128 atoms): 178 to 1,446 s each on 8 vCPUs (AMD EPYC, Intel Xeon).", "DD-RSH-CAM band edges of the host in our DFT code (2 atoms): 8 s on 16 vCPUs (AMD EPYC).", "HSE06 single point of a reference in our DFT code, 2 runs (2 to 12 atoms): 19 to 26 s each on 8 vCPUs (AMD EPYC).", "r²SCAN single point, with a search for lower states, in our DFT code, 3 runs (128 atoms): 38 to 134 s each on 8 vCPUs (AMD EPYC, Intel Xeon).", "r²SCAN single point of a reference in our DFT code, 2 runs (2 to 12 atoms): 3 to 5 s each on 8 vCPUs (AMD EPYC)."]}